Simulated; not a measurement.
{"formula": "Ba2Ag3Sn", "space_group": "Fmmm", "property": "orbital make-up of the electronic states", "method": {"name": "r²SCAN, with Löwdin's projections of the states", "program": "our DFT code", "known_error": "In our tests on 61 crystals, our DFT code and VASP agreed within 0.05 eV on a centre and 1 point on a share nine times in ten, but another choice of orbitals often changes a share by 10 to 60% of itself, and typically moves a centre by 0.1 eV, or by 0.3 for an early metal's d and 0.7 for a metal's p."}, "notes": ["Our DFT code projects the states on free atoms' orbitals, made orthogonal by Löwdin's method, and our own script averages over energy, so counts and shares are approximate.", "A shell's centre is the mean energy of the middle 80% of its filled states, over all its element's atoms, and its marks are the means around their 10% and 90% points. Its count includes its share of the bonds, so a formally empty shell has one too.", "Energies are from the Fermi level, and states are counted down to −12 eV, or −17 for Ba 5p, Sn 5s and Sn 5p. A shell may have gaps between its marks, so its centre is a mean and needn't be a level. Weight in a distant band can pull a mark far out, and the centre too.", "Densities of states are of both spins, and are converged to about 5%, except beside narrow peaks and in dips. Those at the Fermi level are averaged over about 0.1 eV, so beside a steep edge they take in its tail.", "The rest of the states lies in shells that aren't named, such as most elements' outer s, or in no orbital, as between the atoms. Most metals' empty p shells aren't projected on, so their neighbours' counts and shares take in part of that weight.", "The empty d shell of Ba is projected on for the shares, and not for the counts.", "The d shell of Ba is wide enough to take in part of the neighbours' states, so its weight at the Fermi level can be too high.", "These states are calculated without spin–orbit coupling, which would split Ba 5p and Sn 5p."], "structure": {"cell": {"a": 9.292, "b": 9.626, "c": 16.911}, "sites": [["Ba", "8f", 0.25, 0.25, 0.25], ["Ba", "8g", 0.2433, 0, 0], ["Ag", "8i", 0, 0, 0.1671], ["Ag", "16m", 0, 0.2499, 0.4177], ["Sn", "8i", 0, 0, 0.3348]], "relaxed_in": "r²SCAN", "starting_structure": "a calculated one from the Alexandria database"}, "values": {"filled_shells": {"Ba 5p": {"electrons_per_atom": 6.0, "centre_eV": -13.9, "lower_mark_eV": -14.0, "upper_mark_eV": -13.8}, "Ag 4d": {"electrons_per_atom": 9.9, "centre_eV": -4.69, "lower_mark_eV": -5.3, "upper_mark_eV": -4.0}, "Sn 5s": {"electrons_per_atom": 1.7, "centre_eV": -6.9, "lower_mark_eV": -7.6, "upper_mark_eV": -2.6}, "Sn 5p": {"electrons_per_atom": 3.8, "centre_eV": -1.4, "lower_mark_eV": -4.4, "upper_mark_eV": -0.2}}, "states_at_the_fermi_level_per_eV_per_atom": 0.48, "mean_states_per_eV_per_atom_in_ranges_from_the_fermi_level": {"−1.5 to 0 eV": 0.5, "−0.3 to 0 eV": 0.59, "0 to 0.3 eV": 0.36, "0 to 1.5 eV": 0.6}, "shares_at_the_fermi_level_percent": {"Sn 5p": 37, "Ba 5d": 32, "Ag 4d": 4, "Sn 5s": 1, "the rest": 26}, "states_at_the_fermi_level_per_eV_per_atom_of_its_element": {"Ba 5d": 0.46, "Ag 4d": 0.04, "Sn 5s": 0.04, "Sn 5p": 1.07}}, "ground_state": {"method": "r²SCAN", "program": "our DFT code", "energy_above_hull_meV_per_atom": 48, "magnetic_order": "none"}, "notes_on_the_results": {"notes": ["Within 1.5 eV of the Fermi level the density of states, per eV and atom and averaged over about 0.1 eV, is highest (1.02) at +1.35 eV. Within 1.5 eV of the Fermi level it is lowest (0.27) at +0.30 eV."]}, "run_times": {"this_property": ["Our DFT code, r²SCAN single point with density of states, 2 runs (12 atoms, 6×6×6 k-mesh, 11×11×11 k-mesh for the density of states): 47 to 95 s each on 16 vCPUs (AMD EPYC).", "Of these, the runs added for the analysis of the shells (methods run: r²SCAN) used 13 vCPU-minutes.", "Of these, the runs added for the analysis of the Fermi level (methods run: r²SCAN) used 25 vCPU-minutes.", "A calculation may also rest on runs that weren't added for it."]}}